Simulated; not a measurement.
{"fragment": "CH3CHCHC", "formula": "C4H5", "face": "Ir(100)", "about": "Part of a network of reactions for the thermal atomic layer deposition of Ir on itself. The slab was cut from the crystal at rev-vdW-DF2's lattice (a = 3.859 Å), and is 7.7 Å thick, with its lowest 60% of atoms held. In rev-vdW-DF2 its surface energy is 22% above that of the lowest face that was tried, (111). In rev-vdW-DF2's tests of this slab with Cl, CO and an adatom, a finer k-mesh than the energies' moved an energy of adsorption by up to 0.009 eV (0.5%), a wider cell (where the site was the same) by 0.02 eV (0.9%), and more held layers by 0.06 eV (3.3%), where the percentages are of those energies' mean size. This face is as it was cut. A real clean Ir(100) takes on a denser, nearly hexagonal top layer, which many adsorbates undo, and which wasn't calculated.", "method": "Plane-wave PAW DFT. rev-vdW-DF2 made the structures and vibrations, from starts that learned potentials proposed, and r²SCAN+rVV10, optB88-vdW and RPBE are single points on those structures. optB88-vdW is close kin to rev-vdW-DF2, so their agreement shows little, and RPBE has no dispersion, so it binds large fragments too weakly. A star marks what is adsorbed. Each fragment is alone in its cell on a clean face, where a film that grows is crowded and rough. Energies are electronic, with no zero-point energy unless they say so. The slab is Ir80, with its lowest 48 atoms held, in a cell of 1.19 nm² by 25 Å, with a dipole correction. Its k-mesh is 2×2 shifted for structures and 3×3 shifted for energies, which are extrapolated from a Gaussian smearing of 0.2 eV. Each energy had a search for lower electronic states. rev-vdW-DF2's also tested for a magnet, and the other methods have spin only where it found one. Free molecules and solids were relaxed in rev-vdW-DF2 too, in cells and meshes of their own, and each method has one cutoff for them and the slab. Atoms count as bonded within 1.22 times the sum of their covalent radii plus 0.1 Å, and hollows of different stacking aren't told apart. Wavenumbers are with the slab held still, so by the reduced mass the stretch of a bond to one of its atoms is too low, by up to about half where that atom is much the lighter.", "search": "The learned potential PET-MAD relaxed 112 starts, which were made by docking it at random sites. It then tried 64 changes to the lowest. Another learned potential relaxed 144 more starts. DFT relaxed 5 of the proposed structures.", "known_errors": ["Against 9 binding energies of H, O and small molecules on Ru, Rh and Ir, derived from measurements, the mean absolute error was 0.33 eV (29% of the mean size) in rev-vdW-DF2, 0.49 (43%) in r²SCAN+rVV10, 0.33 (29%) in optB88-vdW and 0.29 (25%) in RPBE. In rev-vdW-DF2, all of them were too strong. RPBE's error is mostly that of NH₃ and two alkanes, which it binds too weakly or not at all. In rev-vdW-DF2, 7 differences between them of over 0.2 eV (0.61 on average) were 25% off, and 100% had the right sign. So rev-vdW-DF2 missed our pass mark (0.2 eV and 25%, with differences under 50% off and 85% right in sign). Trends between faces are barely tested. No measured case had a halogen, a precursor or a large ligand, or was on Mo or a compound.", "A random 75 early fragments were searched again, about three times as hard and from another seed. In rev-vdW-DF2 that found a state over 0.1 eV lower (3% of a mean formation energy) in 6 of them, by at most 0.8 eV. The larger ones among them had had about 50 to 65 starts on PET-MAD, where later ones have 112."], "first_starts_that_became_something_else_on_PET-MAD": {"CH3CHCC* + H*": 2, "CH3CCHC* + H*": 2}, "formation_energy_eV": {"reaction": "4 CH4(g) → CH3CHCHC* + 5.5 H2(g)", "rev-vdW-DF2": 2.54, "r²SCAN+rVV10": 2.73, "optB88-vdW": 2.62, "RPBE": 3.97, "range": "1.43 eV, 48% of their mean size (0.19 eV without RPBE)", "signs": "agree"}, "in_rev-vdW-DF2": {"bonded": "C to 2 Ir; C to 1 Ir (×2)", "bonds_to_the_slab_Å": {"C1–Ir(s)": [1.97, 1.98], "C2–Ir(s)": [2.31], "C4–Ir(s)": [2.16]}, "own_bonds_Å": {"C1–C2": 1.43, "C2–H3": 1.1, "C2–C4": 1.45, "C4–H5": 1.1, "C4–C6": 1.5, "C6–H7": 1.1, "C6–H8": 1.1, "C6–H9": 1.1}, "bader_charge_e": -0.29, "bader_charges_e": {"C1": -0.33, "C2": -0.11, "H3": 0.07, "C4": -0.07, "H5": 0.06, "C6": 0.03, "H7": 0.02, "H8": 0.01, "H9": 0.03}, "work_function_eV": {"clean": 5.81, "with_it": 5.15}, "d_band_centre_of_the_bonded_atoms_when_clean_eV": -2.02, "largest_move_of_a_slab_atom_Å": 0.17, "wavenumbers_cm-1": "62 145 199 220 253 318 353 432 504 628 799 862 912 1005 1079 1139 1162 1257 1353 1359 1420 1431 2918 2929 2979 3013 3025", "poses_and_their_eV_above_it_on_the_structures_mesh": [["C to 2 Ir; C to 1 Ir (×2)", 0.0], ["C to 2 Ir; C to 1 Ir (×2)", 0.11], ["C to 3 Ir; C to 1 Ir (×2)", 0.11]], "structure_Å": "C1 0.00 0.00 1.22; C2 0.15 1.21 1.97; H3 -0.73 1.71 2.40; C4 1.47 1.73 2.30; H5 2.23 0.96 2.46; C6 1.59 2.95 3.17; H7 1.46 2.67 4.23; H8 0.83 3.71 2.92; H9 2.58 3.41 3.06; Ir(s) -1.40 -0.84 0.11; Ir(s) 1.34 -0.89 0.08; Ir(s) 1.37 1.94 0.15"}, "run_times": ["a search for a fragment's poses with the learned potential PET-MAD (89 atoms): 975 s on 16 vCPUs (Intel Xeon).", "relaxations with a learned potential, and not DFT (89 atoms): 17 s on one shared H100.", "rev-vdW-DF2 relaxation of a slab, 6 runs (80 to 89 atoms): 58 to 531 s each on 16 vCPUs (AMD EPYC, Intel Xeon).", "rev-vdW-DF2 single point on a slab, with a search for lower electronic states, 3 runs (80 to 89 atoms): 29 to 641 s each on 16 vCPUs (AMD EPYC).", "r²SCAN+rVV10 single point on a slab, with a search for lower electronic states, 2 runs (80 to 89 atoms): 193 to 384 s each on 16 vCPUs (AMD EPYC, Intel Xeon).", "optB88-vdW single point on a slab, with a search for lower electronic states, 2 runs (80 to 89 atoms): 49 to 142 s each on 16 vCPUs (AMD EPYC, Intel Xeon).", "RPBE single point on a slab, with a search for lower electronic states, 2 runs (80 to 89 atoms): 51 to 56 s each on 16 vCPUs (AMD EPYC).", "rev-vdW-DF2 force constants of an adsorbate by finite differences in the DFT code, 2 runs (89 atoms): 1,176 to 1,181 s each on 16 vCPUs (Intel Xeon)."]}